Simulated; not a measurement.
{"step": "CH3C(C)CHC(C)CH* + O* → CH3C(C)CHC(C)C* + OH*", "face": "Ru(0001)", "about": "Part of a network of reactions for the thermal atomic layer deposition of Ru on itself. The slab was cut from the crystal at rev-vdW-DF2's lattice (a = 2.711, c = 4.276 Å), and is 6.4 Å thick, with its lowest 50% of atoms held. In rev-vdW-DF2's tests of this slab with Cl, CO and an adatom, a finer k-mesh than the energies' moved an energy of adsorption by up to 0.01 eV (0.5%), a wider cell (where the site was the same) by 0.01 eV (0.6%), and more held layers by 0.07 eV (3.3%), where the percentages are of those energies' mean size.", "method": "Plane-wave PAW DFT in our DFT code. rev-vdW-DF2 made the structures and vibrations, from starts that learned potentials proposed, and r²SCAN+rVV10, optB88-vdW and RPBE are single points on those structures. optB88-vdW is close kin to rev-vdW-DF2, so their agreement shows little, and RPBE has no dispersion, so it binds large fragments too weakly. A star marks what is adsorbed. Each fragment is alone in its cell on a clean face, where a film that grows is crowded and rough. Energies are electronic, with no zero-point energy unless they say so. The slab is Ru64, with its lowest 32 atoms held, in a cell of 1.02 nm² by 25 Å, with a dipole correction. Its k-mesh is 2×2 shifted for structures and 3×3 shifted for energies, which are extrapolated from a Gaussian smearing of 0.2 eV. Each energy had a search for lower electronic states. rev-vdW-DF2's also tested for a magnet, and the other methods have spin only where it found one. Wavenumbers are with the slab held still, so by the reduced mass the stretch of a bond to one of its atoms is too low, by up to about half where that atom is much the lighter. Reactants and products are each at their lowest found, and apart, from runs that aren't among those timed here. Atoms count as bonded within 1.22 times the sum of their covalent radii plus 0.1 Å, and hollows of different stacking aren't told apart.", "search": "The learned potential PET-MAD began 18 scans and 40 guesses with the bonds half made, and refined the lowest, which it also tried at 24 other places. Another learned potential climbed from 32 copies of the lowest tops. DFT tried 1 of the lowest paths, and a lower one may exist. Moves between sites and conformers are taken to be faster than the step. One calculator jumped between all these structures, which is the likely cause of any warning on its trajectory's energy.", "known_errors": ["Against 15 barriers of small molecules on Ru, Rh, Ir and NiAl, derived from measurements (three are those of functionals that match molecular beams, one of them RPBE), the mean absolute error was 0.41 eV (46% of the mean size) in rev-vdW-DF2, 0.50 (55%) in r²SCAN+rVV10, 0.35 (39%) in optB88-vdW and 0.16 (18%) in RPBE. On average rev-vdW-DF2 put the 7 from the gas 0.56 eV (77%) too low, the 5 splittings on the surface 0.29 eV (31%) too low and the 3 recombinations 0.28 eV (22%) too high. In rev-vdW-DF2, 29 differences between them of over 0.2 eV (0.87 on average) were 58% off, and 86% had the right sign. So rev-vdW-DF2 missed our pass mark (0.2 eV and 25%, with differences under 50% off and 85% right in sign). RPBE met it. Trends between faces are barely tested. No measured case had a halogen, a precursor or a large ligand, or was on Mo or a silicide.", "A random 162 steps were searched again on PET-MAD alone, about three times as hard and from another seed. In rev-vdW-DF2 its top was over 0.1 eV lower (about 14% of a typical barrier) in 24, and that much higher in 11. Only 10 of the lower ones were converged saddles that lead to the products, and those were at most 0.5 eV lower.", "As a test of the program alone, VASP made r²SCAN+rVV10 single points on the same structures for 1099 steps of smaller fragments without spin. Its barriers differed from our DFT code's by a mean 0.004 eV (0.6% of their mean size), and by at most 0.03."], "outcome": "The top is a saddle that was converged on DFT's forces, with a negative curvature along its mode. DFT relaxations from its two sides gave the structures before and after it. Those could stop at 0.05 eV/Å, so either may be a shelf and no true minimum.", "top_above_the_reactants_eV": {"rev-vdW-DF2": 1.74, "r²SCAN+rVV10": 1.88, "optB88-vdW": 1.82, "RPBE": 1.76, "range": "0.14 eV, 8% of their mean size (0.14 eV without RPBE)"}, "reaction_energy_eV": {"rev-vdW-DF2": 0.72, "r²SCAN+rVV10": 0.77, "optB88-vdW": 0.75, "RPBE": 0.7, "range": "0.07 eV, 10% of their mean size (0.05 eV without RPBE)", "signs": "agree"}, "rates": {"about": "By transition-state theory, at kT/h over the highest in free energy of the top and the two sides, with no tunnelling, diffusion or count of equivalent paths. Where two fragments meet, a constant is per site, and is to be multiplied by both coverages. The adsorbate's atoms vibrate harmonically on a rigid slab, with imaginary modes and those under 50 cm⁻¹ raised to that, which understates the entropy of what is loosely bound.", "°C": [200, 300, 400], "forward": {"rev-vdW-DF2_zero_point_change_to_the_top_eV": -0.16, "rev-vdW-DF2_prefactor_over_the_top_at_300_°C_per_s": "1.1e+13", "log10_rate_constant_per_s": {"rev-vdW-DF2": [-3.8, -0.8, 1.3], "r²SCAN+rVV10": [-5.3, -2.1, 0.2], "optB88-vdW": [-4.7, -1.5, 0.7], "RPBE": [-4.0, -1.0, 1.1], "range": [1.5, 1.3, 1.1], "range_without_RPBE": [1.5, 1.3, 1.1]}}, "backward": {"rev-vdW-DF2_zero_point_change_to_the_top_eV": -0.15, "rev-vdW-DF2_prefactor_over_the_top_at_300_°C_per_s": "4.9e+12", "log10_rate_constant_per_s": {"rev-vdW-DF2": [3.3, 5.0, 6.1], "r²SCAN+rVV10": [2.3, 4.2, 5.4], "optB88-vdW": [2.9, 4.6, 5.8], "RPBE": [2.9, 4.6, 5.8], "range": [1.0, 0.8, 0.7], "range_without_RPBE": [1.0, 0.8, 0.7]}}}, "in_rev-vdW-DF2": {"apart": {"CH3C(C)CHC(C)CH*": "C to 3 Ru (×2); C to 1 Ru (×2); C to 2 Ru", "O*": "O to 3 Ru", "CH3C(C)CHC(C)C*": "C to 3 Ru (×3); C to 1 Ru (×2)", "OH*": "O to 3 Ru"}, "along_the_path": {"before": {"eV_against_the_top_on_the_structures_mesh": -1.22, "parting_C3–H4_Å": 1.12, "forming_H4–O13_Å": 2.36, "bonded": "C to 3 Ru (×3); C to 1 Ru (×3); O to 3 Ru"}, "top": {"eV_against_the_top_on_the_structures_mesh": 0.0, "parting_C3–H4_Å": 1.48, "forming_H4–O13_Å": 1.28, "bonded": "C to 3 Ru (×3); C to 1 Ru (×2); H to 1 Ru; O to 3 Ru"}, "after": {"eV_against_the_top_on_the_structures_mesh": -0.81, "parting_C3–H4_Å": 3.12, "forming_H4–O13_Å": 0.98, "bonded": "C to 3 Ru (×3); C to 1 Ru (×2); O to 3 Ru"}}, "at_the_top": {"bonds_to_the_slab_Å": {"C1–Ru(s)": [1.98, 2.03, 2.12], "C2–Ru(s)": [2.06], "C3–Ru(s)": [2.12, 2.14, 2.16], "H4–Ru(s)": [2.0], "C7–Ru(s)": [2.25], "C8–Ru(s)": [2.0, 2.04, 2.09], "O13–Ru(s)": [2.06, 2.1, 2.25]}, "own_bonds_Å": {"C1–C2": 1.47, "C2–C3": 1.52, "C2–C5": 1.46, "C5–C7": 1.45, "C7–C8": 1.44, "C7–C9": 1.51}, "bader_charge_e": -2.04, "bader_charges_e": {"C1": -0.45, "C2": -0.07, "C3": -0.57, "C5": -0.07, "C7": -0.05, "C8": -0.48, "C9": 0.03, "O13": -0.93}, "work_function_eV": {"clean": 5.3, "with_it": 4.79}, "d_band_centre_of_the_bonded_atoms_when_clean_eV": -1.46, "largest_move_of_a_slab_atom_Å": 0.17, "wavenumbers_cm-1": "1673i 127 161 196 219 236 278 300 329 364 447 458 467 469 507 543 559 593 650 674 821 838 894 899 979 999 1025 1151 1200 1266 1316 1345 1357 1416 1429 2922 2984 3012 3016", "structure_Å": "C1 0.00 0.00 1.29; C2 -1.13 -0.70 1.91; C3 -2.48 -0.17 1.45; H4 -3.31 0.99 1.85; C5 -0.90 -2.10 2.26; H6 -1.74 -2.62 2.73; C7 0.36 -2.82 2.26; C8 1.42 -2.42 1.36; C9 0.53 -3.96 3.23; H10 0.80 -3.55 4.22; H11 1.33 -4.64 2.91; H12 -0.40 -4.53 3.34; O13 -4.00 2.02 1.50; Ru(s) -1.29 -0.92 -0.13; Ru(s) 0.09 1.55 0.06; Ru(s) 1.47 -0.82 0.16; Ru(s) -3.97 -0.95 0.12; Ru(s) -2.56 1.48 0.07; Ru(s) 0.01 -3.28 0.08; Ru(s) 2.80 -3.24 0.12; Ru(s) -5.37 1.44 0.08; Ru(s) -3.96 3.74 0.04"}}, "run_times": ["a search for a fragment's poses with the learned potential PET-MAD (76 atoms): 493 s on 16 vCPUs (AMD EPYC).", "a search for a step's saddles with the learned potential PET-MAD (77 atoms): 1,224 s on 16 vCPUs (AMD EPYC).", "rev-vdW-DF2 search for a saddle and its ends in our DFT code, with the learned potential PET-MAD choosing the steps (77 atoms): 364 s on 16 vCPUs (AMD EPYC).", "rev-vdW-DF2 relaxation of a slab in our DFT code (64 atoms): 29 s on 16 vCPUs (AMD EPYC).", "rev-vdW-DF2 single point on a slab in our DFT code, with a search for lower electronic states, 3 runs (64 to 77 atoms): 18 to 343 s each on 16 vCPUs (AMD EPYC).", "r²SCAN+rVV10 single point on a slab in our DFT code, with a search for lower electronic states, 2 runs (64 to 77 atoms): 115 to 151 s each on 16 vCPUs (AMD EPYC).", "optB88-vdW single point on a slab in our DFT code, with a search for lower electronic states, 2 runs (64 to 77 atoms): 35 to 95 s each on 16 vCPUs (AMD EPYC, Intel Xeon).", "RPBE single point on a slab in our DFT code, with a search for lower electronic states, 2 runs (64 to 77 atoms): 31 to 47 s each on 16 vCPUs (AMD EPYC).", "searches for saddles and their ends with a learned potential, and not DFT (77 atoms): 23 s on one shared H100.", "rev-vdW-DF2 force constants of an adsorbate by finite differences in our DFT code, 3 runs (77 atoms): 327 to 394 s each on 16 vCPUs (AMD EPYC)."]}